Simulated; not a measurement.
{"formula": "Ba6IrAu2", "space_group": "Pnnm", "property": "Mössbauer parameters", "of": {"nucleus": "193Ir"}, "method": {"name": "r²SCAN", "program": "dft", "known_error": "These runs use's own PAW data, which differ from the ground state's."}, "notes": ["Spin–orbit coupling is left out, which can move the gradients at and beside Ir and Au. In our tests it moved some heavy elements' by next to nothing, and Bi's in Bi₂Se₃ by over half."], "values": {"sites": {"Ir": {"isomer_shift_mm_per_s": 3.18, "quadrupole_splitting_mm_per_s": 0.33, "Vzz_1e21_V_per_m2": 2.05, "asymmetry": 0.5, "Vzz_axis": "at 45° to its shortest bond (to Ba)"}}}, "structure": {"cell": {"a": 7.648, "b": 8.08, "c": 13.646}, "sites": [["Ba", "4g", 0.2191, 0.3147, 0], ["Ba", "8h", 0.2295, 0.8426, 0.158], ["Ir", "2a", 0, 0, 0], ["Au", "4f", 0, 0.5, 0.1774]], "relaxed_in": "r²SCAN", "starting_structure": "a calculated one from the Alexandria database"}, "ground_state": {"method": "r²SCAN", "program": "dft", "energy_above_hull_meV_per_atom": 0, "magnetic_order": "none", "kind_of_order_is_decided_in_this_method": false}, "notes_on_the_results": {"notes": ["The parameters are for atoms at rest. Velocities are for the γ ray of 73 keV. The splitting has the sign of eQVzz, for the ground level's tabulated quadrupole moment Q of +751 mb (Stone, IAEA, INDC(NDS)-0833, 2021).", "At Ir, a coarser mesh of k-points changes the quadrupole splitting by 0.03 mm/s.", "By Löwdin's projections in the DFT code, Ir's d orbitals hold 8.35 electrons, and dxy + dx²−y² − (dxz + dyz)/2 − dz² is −0.01, with z along the axis of Vzz. These counts move charge from anions to cations, so they compare only between sites with like neighbours, and to about 0.03 electron. A positive imbalance makes Vzz more positive, but uneven p orbitals, which aren't counted, often outweigh it.", "The isomer shift is against Ir metal, from the density at the nucleus by a straight line that is fitted to the measured shifts of 7 sites. So few sites make the known error itself unsure, and five of them are complex ions, which we calculated in salts of our own choice."]}, "run_times": {"this_property": ["r²SCAN single point with electric field gradients (18 atoms, 224 k-points): 91 s on 4 vCPUs (Intel Xeon).", "r²SCAN single point with electric field gradients on a coarser k-mesh as a check (18 atoms, 120 k-points): 76 s on 4 vCPUs (Intel Xeon).", "r²SCAN single point (18 atoms, 120 k-points): 41 s on 16 vCPUs (Intel Xeon).", "Together these used 22 vCPU-minutes."]}}